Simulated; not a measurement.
{"formula": "MgHg2Se3", "space_group": "Imm2", "property": "point defect", "of": {"defect": "Mg on Hg's site"}, "method": {"name": "r²SCAN+rVV10 supercell at one k-point, searched from several starting structures in PBEsol, corrected for its size, and set against HSE06's band edges", "program": "VASP 6.6.1, with our DFT code for the band edges and the permittivity, and pydefect 0.10.1 for the correction"}, "notes": ["An electron that might trap itself beside it wasn't sought. Only the nearest neighbours are listed, so longer bonds may be left out."], "caution": "Some of these results are doubtful; see the notes after them.", "structure": {"cell": {"a": 4.314, "b": 12.865, "c": 6.041}, "sites": [["Mg", "2a", 0, 0, 0], ["Hg", "4d", 0, 0.3343, 0.0058], ["Se", "2b", 0, 0.5, 0.2712], ["Se", "4d", 0, 0.1619, 0.2479]], "relaxed_in": "r²SCAN+rVV10", "starting_structure": "a calculated one from the Alexandria database"}, "values": {"host_band_gap_eV": 0.97, "stable_charges": [0], "transition_levels": [], "formation_energy_with_fermi_level_at_valence_band_top_eV": {"+2": 0.99, "0": -0.01}, "formation_energy_with_fermi_level_in_mid_gap_eV": -0.01, "growth_for_these_energies": {"favours_the_defect": "most", "chemical_potentials_from_elements_at_0_K_eV": {"Mg": -2.44, "Hg": 0.0}, "in_equilibrium_with": ["the phases into which the crystal would decompose, in its place", "solid HgSe from the Materials Project", "solid MgSe from the Materials Project"]}}, "ground_state": {"method": "r²SCAN+rVV10", "program": "our DFT code", "energy_above_hull_meV_per_atom": 36, "magnetic_order": "none"}, "notes_on_the_results": {"notes": ["Charges from +2 to −2 were calculated, in a supercell of 48 atoms whose images lie 10.5 Å apart. There, at one mean-value k-point, away from Γ, VASP relaxed 17 defect structures with PBEsol, and then, with r²SCAN+rVV10, the best at each charge that the defect held. A relaxation stops, often at its first step in the second functional, once it is predicted to gain under 4 meV more in the first or 8 meV in the second, and that gain is counted. One that runs out of steps may have up to 50 meV left. The size correction (after Kumagai and Oba) uses a static permittivity of 14.3 to 16.9 by axis, from our DFT code's perturbation theory with r²SCAN. That functional gives this crystal a direct gap of only 0.53 eV, so the permittivity is a rough one, from a coarse k-mesh that avoids the points of high symmetry.", "Aligned by the mean electrostatic potential, HSE06's valence-band top lies 0.26 eV below r²SCAN+rVV10's, and its conduction-band bottom 0.23 eV above r²SCAN+rVV10's, whose gap is 0.48 eV with the supercell's settings. These values leave out spin–orbit coupling, which narrows the ground state's gap by 0.08 eV. Unless it is said below, a deep level stays put while those edges move, so its depth changes by that edge's shift.", "The defect is neutral at every Fermi level, with no level in the gap. No positive state was found to be stable in the gap (though the crossing (+2/0) lies only 0.50 eV inside the valence band).", "At a charge of 0, it has 4 Se at 2.56 Å, where Hg had 4 Se at 2.66 Å.", "These energies put the crystal 36 meV per atom above its competing phases of other formulas, so it is taken as level with them, which narrows the chemical potentials' range or fixes them.", "When neutral it costs about nothing, so it mixes freely with the host.", "The remaining notes are on the crystal's structure and ground state.", "In r²SCAN+rVV10, a gap as narrow as this crystal's is often half the real one, or less."], "on_the_method": {"known_error": "This sort of defect wasn't checked systematically, but donors' levels deeper than 0.1 eV were 0.4 eV from measured ones on average, and anion vacancies' 0.6 eV; formation energies were 0.5 eV off for Schottky and Frenkel pairs, nearly all in halides, and a like calculation of neutral oxygen vacancies was 0.8 eV off."}}, "run_times": {"this_property": ["Our DFT code, r²SCAN single point, 2 runs (6 atoms): 7 s (72 k-points) and 12 s (240 k-points) on 4 vCPUs (Intel Xeon 6975P-C).", "Our DFT code, r²SCAN single point with band energies, 2 runs (6 atoms, 135 k-points): 13 s (bands at 4 k-points) and 34 s (bands at 136 k-points) on 4 vCPUs.", "Our DFT code, HSE06 single point (6 atoms, 135 k-points): 59 s on 16 vCPUs (AMD EPYC).", "Our DFT code, r²SCAN single point with band energies (6 atoms, 135 k-points, bands at 4 k-points): 7 s on 4 vCPUs (AMD EPYC).", "Our DFT code, r²SCAN DFPT permittivity and Born charges with their ground state (6 atoms, 48 k-points): 3.3 min on 4 vCPUs (Intel Xeon 6975P-C).", "Our DFT code, r²SCAN DFPT Γ-point phonons with their ground state (6 atoms, 48 k-points): 7.2 min on 4 vCPUs (AMD EPYC).", "pydefect, finite-size charge corrections, 16 runs: 2 to 4 s each on 4 vCPUs (AMD EPYC), summing to 43 s.", "Its runs, timed or not, include those on the perfect crystal, and any on an element, but not those behind its hull of competing phases."]}}